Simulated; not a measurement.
{"formula": "CaCu2Al5", "space_group": "Immm", "property": "surface energy and work function", "of": {"face": "(0 1 1)", "termination": "half a plane of Ca, with Al at 0.92 Å beneath it as cut"}, "method": {"name": "r²SCAN on a slab", "program": "dft", "known_error": "In our r²SCAN tests, work functions were 0.2 eV too low on average and up to 0.7 (37 faces of 16 crystals), and five elements' mean surface energies within 21% of measurement; compounds' are untested."}, "notes": ["The surface stress is rough: in our test on one face of a metal, it went from 0.8 to 1.9 N/m with the mesh and the thickness.", "The cut leaves half of one plane on each side, and a face that ends in a whole plane can have very different values.", "The cut breaks 29.5 Ca–Al (3.35 to 3.61 Å), 8.4 Al–Al (2.85 Å), 8.4 Ca–Cu (3.12 Å) and 8.4 Cu–Al (2.45 Å) bonds per nm², for the two new faces together.", "The slab is bare and stoichiometric. A learned potential (PET-OMat) chose its cut and starting positions, from which r²SCAN relaxed it. A reconstruction may have been missed, and no other thickness was tried."], "values": {"surface_energy_J_per_m2": 1.32, "work_function_eV": 3.51, "tensile_surface_stress_averaged_over_directions_N_per_m": 0.9, "outer_atoms_move_out_from_slab_middle_A": {"Ca": -0.29}}, "structure": {"cell": {"a": 3.956, "b": 7.225, "c": 9.585}, "sites": [["Ca", "2a", 0, 0, 0], ["Cu", "4j", 0.5, 0, 0.2519], ["Al", "2d", 0.5, 0, 0.5], ["Al", "8l", 0, 0.1872, 0.3463]], "relaxed_in": "r²SCAN", "starting_structure": "a calculated one from the Alexandria database", "slab": {"atoms": 48, "thickness_A": 17.3, "surface_cell": {"a": 3.96, "b": 12.0, "gamma": 90.0}}}, "ground_state": {"method": "r²SCAN", "program": "dft", "energy_above_hull_meV_per_atom": 0, "magnetic_order": "none"}, "notes_on_the_results": {"notes": ["Another cut of this face gives 1.35 J/m², as the mean of its two sides."]}, "run_times": {"this_property": ["The learned potential PET-OMat, first guess at the structure, which DFT may not use (8 atoms): 7 s on 4 vCPUs (Intel Xeon).", "The learned potential PET-OMat, screening and relaxations of candidate slabs, 3 runs (at most 112 atoms): from 34 s (1 face) to 3.1 min (13 faces) on 16 vCPUs (AMD EPYC), summing to 4.5 min.", "r²SCAN relaxation in a fixed cell, 4 runs (cell with vacuum, 4 steps): from 39 s (48 atoms, 20 k-points) to 73 s (24 atoms, 60 k-points) on 16 vCPUs (Intel Xeon), summing to 3.9 min.", "r²SCAN single point, 8 runs: from 16 s (8 atoms, 1,728 k-points) to 63 s (48 atoms, 48 k-points, cell with vacuum) on 16 vCPUs, summing to 5.6 min.", "Together these used 3.8 vCPU-hours.", "These runs were for 4 cuts of its faces together."]}}